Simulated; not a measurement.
{"formula": "NaNd2IrO6", "space_group": "P2_1/c", "property": "surface energy and band edges", "of": {"face": "(0 0 1)", "terminations": ["0.5 O (out of 2 O), with NdO at 1.42 Å, NdO at 1.57 Å, 2 O at 3.03 Å, NaIr at 3.49 Å, 2 O at 3.95 Å, NdO at 5.41 Å, NdO at 5.56 Å, 2 O at 7.02 Å and NaIr at 7.48 Å beneath it as cut", "1.5 O (out of 2 O), with NaIr at 0.45 Å beneath it as cut"]}, "method": {"name": "r²SCAN on a slab, with HSE06 for the band edges that are marked so", "program": "our DFT code", "known_error": "Magnets with a gap are untested, and on ten faces of other crystals ionisation energies were on average 0.8 eV too low in r²SCAN and 0.4 eV off in HSE06, and up to 1.7 and 1.1 too low."}, "notes": ["The slab was started in the crystal's magnetic order, and no other was tried at the face.", "The moments are sizes, for each element's outermost atoms, however deep those lie. Each is within a sphere whose radius is about 0.4 of its atom's shortest bond, so a change in that bond at the face changes the value by that alone.", "The cut shares one plane's atoms unevenly between the two sides, and a face that ends in a whole plane can have very different values.", "The slab's two sides differ, so its energy and stress are their means, and any pair of numbers is in the order of the terminations.", "The slab's atoms weren't shaken in DFT, so any distortion that orders the orbitals at the face may have been missed. In our tests with a U on six faces whose ions have a choice of orbitals, shaking lowered two surface energies, by 12 and 23%.", "The band edges leave out the 4f levels of Nd, which may really lie in the gap and set the ionisation energy or the affinity.", "Spin–orbit coupling is left out, which can narrow the gap, and move a band edge by tenths of an eV if that has Ir character.", "The slab is bare and stoichiometric. A learned potential (PET-OMat) chose its cut and starting positions, from which r²SCAN relaxed it, with its middle held. A reconstruction may have been missed.", "The remaining notes are on the crystal's structure and ground state.", "Nd is calculated as trivalent, with its 4f electrons held in the core, so their moment and levels are left out. Its PAW file is pslibrary's, regenerated with an added f projector that was set by agreement with VASP.", "r²SCAN can choose the wrong magnetic order, or give one to a crystal that really has none."], "caution": "Some of these results are doubtful; see the notes after them.", "values": {"mean_surface_energy_J_per_m2": 1.49, "ionisation_energy_eV": [4.81, 4.84], "electron_affinity_eV": [4.46, 4.49], "ionisation_energy_hse06_eV": [5.7, 6.11], "electron_affinity_hse06_eV": [4.1, 4.51], "mean_tensile_surface_stress_averaged_over_directions_N_per_m": 0.3, "outer_atoms_move_out_from_slab_middle_A": [{"O": -0.26}, {"O": {"least": -0.29, "greatest": 0.83}}], "moment_within_spheres_of_topmost_atoms_μB": [{"Ir": 0.78}, {"Ir": 0.01}], "their_moment_within_spheres_in_the_crystal_μB": [{"Ir": 0.83}, {"Ir": 0.83}]}, "structure": {"cell": {"a": 5.498, "b": 5.908, "c": 9.518, "beta": 123.13}, "sites": [["Na", "2a", 0, 0, 0], ["Nd", "4e", 0.2245, 0.0736, 0.7441], ["Ir", "2d", 0.5, 0, 0.5], ["O", "4e", 0.1493, 0.1753, 0.4468], ["O", "4e", 0.279, 0.722, 0.438], ["O", "4e", 0.3776, 0.0452, 0.2629]], "relaxed_in": "r²SCAN", "starting_structure": "a measured one from the Crystallography Open Database", "slab": {"atoms": 120, "thickness_A": 23.9, "surface_cell": {"a": 5.5, "b": 11.82, "gamma": 90.0}}}, "ground_state": {"method": "r²SCAN", "program": "our DFT code", "energy_above_hull_meV_per_atom": 0, "magnetic_order_without_4f_moments": "antiferromagnetic"}, "notes_on_the_results": {"notes": ["Relaxing moves O atoms by up to 1.2 Å, so the values are of a face that has rearranged, and may no longer end as it was cut.", "The cut breaks 16.9 Nd–O (2.37 to 2.89 Å), 4.6 Ir–O (1.93 to 1.99 Å) and 4.6 Na–O (2.23 to 2.33 Å) bonds per nm², for the two new faces together.", "Another cut of this face gives 1.41 J/m², as the mean of its two sides.", "The remaining notes are on the crystal's structure and ground state.", "Without a U, the gap in r²SCAN of a compound with moments on an open d shell can be several times too narrow.", "The ground state leaves out spin–orbit coupling, which is strong on Ir, and can change or remove the moments, and with them the order and any gap.", "By the formula's charges, its Ir has four 5d electrons, and in an octahedron spin–orbit coupling usually leaves such an ion with no moment (J = 0). So the real crystal may well have no moments on Ir, and no order of them. In our tests K₂OsBr₆ and Ba₂YIrO₆ kept their moments even with the coupling, though both are really non-magnetic (Warzanowski et al., doi:10.1103/PhysRevB.108.125120, 2023; and Hammerath et al., arXiv:1707.06027, 2017)."]}, "run_times": {"this_property": ["The learned potential PET-OMat, first guess at the structure, which DFT may not use (40 atoms): 11 s on 4 vCPUs (AMD EPYC).", "The learned potential PET-OMat, screening and relaxations of candidate slabs, 4 runs: from 2.3 min (at most 96 atoms, 1 face) to 25 min (at most 200 atoms, 10 faces) on 16 vCPUs (AMD EPYC), summing to 40 min.", "Our DFT code, r²SCAN relaxation in a fixed cell, 9 runs (spin-polarised, cell with vacuum): from 2.2 min (40 atoms, 15 k-points, 7 steps) to 12 min (160 atoms, 4 k-points, 9 steps) on 16 vCPUs (AMD EPYC), summing to 61 min.", "Our DFT code, r²SCAN relaxation in a fixed cell (240 atoms, 4 k-points, spin-polarised, cell with vacuum, 7 steps): 9.4 min on 32 vCPUs (AMD EPYC).", "Our DFT code, r²SCAN single point, 21 runs (spin-polarised): from 43 s (40 atoms, 9 k-points, cell with vacuum) to 18 min (120 atoms, 18 k-points, cell with vacuum) on 16 vCPUs (AMD EPYC), summing to 1.8 h.", "Our DFT code, r²SCAN single point, 2 runs (120 atoms, 50 k-points, spin-polarised, cell with vacuum): 15 to 21 min each on 32 vCPUs (AMD EPYC).", "Our DFT code, r²SCAN single point with band energies, 7 runs (spin-polarised): from 28 s (40 atoms, 18 k-points, bands at 1 k-point) to 29 min (240 atoms, 6 k-points, bands at 14 k-points, cell with vacuum) on 16 vCPUs (AMD EPYC), summing to 72 min.", "Our DFT code, HSE06 single point with band energies (40 atoms, 18 k-points, bands at 3 k-points, spin-polarised): 13 min on 32 vCPUs (AMD EPYC).", "Our DFT code, HSE06 single point, 3 runs (80 atoms, spin-polarised, cell with vacuum): from 99 min (6 k-points) to 2.2 h (4 k-points) on 32 vCPUs (AMD EPYC), summing to 5.9 h.", "Our DFT code, HSE06 single point (40 atoms, 9 k-points, spin-polarised, cell with vacuum): 42 min on 16 vCPUs (AMD EPYC).", "Together these used 305 vCPU-hours.", "These runs were for 5 cuts of its faces together."]}}